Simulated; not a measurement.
{"step": "HCOOH* → HCOO* + H*", "face": "W(110)", "about": "Part of a network of reactions for the thermal atomic layer deposition of W on itself. The slab was cut from the crystal at rev-vdW-DF2's lattice (a = 3.172 Å), and is 6.7 Å thick, with its lowest 50% of atoms held. In rev-vdW-DF2's tests of this slab with Cl, CO and an adatom, a finer k-mesh than the energies' moved an energy of adsorption by up to 0.04 eV (2.1%), a wider cell (where the site was the same) by 0.010 eV (0.5%), and more held layers by 0.02 eV (0.8%), where the percentages are of those energies' mean size.", "method": "Plane-wave PAW DFT in our DFT code. rev-vdW-DF2 made the structures and vibrations, from starts that learned potentials proposed, and r²SCAN+rVV10, optB88-vdW and RPBE are single points on those structures. optB88-vdW is close kin to rev-vdW-DF2, so their agreement shows little, and RPBE has no dispersion, so it binds large fragments too weakly. A star marks what is adsorbed. Each fragment is alone in its cell on a clean face, where a film that grows is crowded and rough. Energies are electronic, with no zero-point energy unless they say so. The slab is W64, with its lowest 32 atoms held, in a cell of 1.14 nm² by 25 Å, with a dipole correction. Its k-mesh is 3×3 for structures and 3×3 for energies, which are extrapolated from a Gaussian smearing of 0.2 eV. Each energy had a search for lower electronic states. rev-vdW-DF2's also tested for a magnet, and the other methods have spin only where it found one. Wavenumbers are with the slab held still, so by the reduced mass the stretch of a bond to one of its atoms is too low, by up to about half where that atom is much the lighter. Reactants and products are each at their lowest found, and apart, from runs that aren't among those timed here. Free molecules and solids were relaxed in rev-vdW-DF2 too, in cells and meshes of their own, and each method has one cutoff for them and the slab. Atoms count as bonded within 1.22 times the sum of their covalent radii plus 0.1 Å, and hollows of different stacking aren't told apart.", "search": "The learned potential PET-MAD began 18 scans and 40 guesses with the bonds half made, and refined the lowest, which it also tried at 24 other places. Another learned potential climbed from 32 copies of the lowest tops. DFT tried 4 of the lowest paths, and a lower one may exist. Moves between sites and conformers are taken to be faster than the step. One calculator jumped between all these structures, which is the likely cause of any warning on its trajectory's energy.", "known_errors": ["Against 15 barriers of small molecules on Ru, Rh, Ir and NiAl, derived from measurements (three are those of functionals that match molecular beams, one of them RPBE), the mean absolute error was 0.41 eV (46% of the mean size) in rev-vdW-DF2, 0.50 (55%) in r²SCAN+rVV10, 0.35 (39%) in optB88-vdW and 0.16 (18%) in RPBE. On average rev-vdW-DF2 put the 7 from the gas 0.56 eV (77%) too low, the 5 splittings on the surface 0.29 eV (31%) too low and the 3 recombinations 0.28 eV (22%) too high. In rev-vdW-DF2, 29 differences between them of over 0.2 eV (0.87 on average) were 58% off, and 86% had the right sign. So rev-vdW-DF2 missed our pass mark (0.2 eV and 25%, with differences under 50% off and 85% right in sign). RPBE met it. Trends between faces are barely tested. No measured case had a halogen, a precursor or a large ligand, or was on Mo or a silicide.", "A random 162 steps were searched again on PET-MAD alone, about three times as hard and from another seed. In rev-vdW-DF2 its top was over 0.1 eV lower (about 14% of a typical barrier) in 24, and that much higher in 11. Only 10 of the lower ones were converged saddles that lead to the products, and those were at most 0.5 eV lower.", "As a test of the program alone, VASP made r²SCAN+rVV10 single points on the same structures for 1099 steps of smaller fragments without spin. Its barriers differed from our DFT code's by a mean 0.004 eV (0.6% of their mean size), and by at most 0.03."], "outcome": "The top is a saddle that was converged on DFT's forces, with a negative curvature along its mode. DFT relaxations from its two sides gave the structures before and after it. Those could stop at 0.05 eV/Å, so either may be a shelf and no true minimum.", "top_above_the_reactants_eV": {"rev-vdW-DF2": 0.69, "r²SCAN+rVV10": 0.67, "optB88-vdW": 0.79, "RPBE": 0.67, "range": "0.12 eV, 17% of their mean size (0.12 eV without RPBE)"}, "top_above_the_free_molecule_eV": {"rev-vdW-DF2": -1.11, "r²SCAN+rVV10": -1.44, "optB88-vdW": -1.02, "RPBE": -0.11, "range": "1.33 eV, 145% of their mean size (0.42 eV without RPBE)", "signs": "agree"}, "reaction_energy_eV": {"rev-vdW-DF2": -1.09, "r²SCAN+rVV10": -1.24, "optB88-vdW": -1.06, "RPBE": -1.0, "range": "0.24 eV, 22% of their mean size (0.18 eV without RPBE)", "signs": "agree"}, "rates": {"about": "By transition-state theory, at kT/h over the highest in free energy of the top and the two sides, with no tunnelling, diffusion or count of equivalent paths. Where two fragments meet, a constant is per site, and is to be multiplied by both coverages. The adsorbate's atoms vibrate harmonically on a rigid slab, with imaginary modes and those under 50 cm⁻¹ raised to that, which understates the entropy of what is loosely bound.", "°C": [200, 300, 400], "forward": {"rev-vdW-DF2_zero_point_change_to_the_top_eV": -0.19, "rev-vdW-DF2_prefactor_over_the_top_at_300_°C_per_s": "1.0e+13", "log10_rate_constant_per_s": {"rev-vdW-DF2": [7.6, 8.6, 9.3], "r²SCAN+rVV10": [7.8, 8.7, 9.4], "optB88-vdW": [6.5, 7.7, 8.5], "RPBE": [7.8, 8.8, 9.5], "range": [1.3, 1.1, 1.0], "range_without_RPBE": [1.3, 1.0, 0.9]}}, "backward": {"rev-vdW-DF2_zero_point_change_to_the_top_eV": -0.06, "rev-vdW-DF2_prefactor_over_the_top_at_300_°C_per_s": "1.9e+13", "log10_rate_constant_per_s": {"rev-vdW-DF2": [-5.2, -1.9, 0.4], "r²SCAN+rVV10": [-6.6, -3.1, -0.6], "optB88-vdW": [-6.0, -2.5, -0.1], "RPBE": [-4.0, -0.9, 1.3], "range": [2.6, 2.2, 1.9], "range_without_RPBE": [1.4, 1.2, 1.0]}}, "from_the_gas": {"about": "Of an ideal gas that is trapped at every collision, and then either leaves or takes this step, on 15 sites a nm².", "collisions_per_site_and_s_at_10_Pa": [12000.0, 11000.0, 10000.0], "log10_chance_per_collision": {"rev-vdW-DF2": [0.0, 0.0, 0.0], "r²SCAN+rVV10": [0.0, 0.0, 0.0], "optB88-vdW": [0.0, 0.0, 0.0], "RPBE": [-2.2, -2.6, -2.9], "range": [2.2, 2.6, 2.9], "range_without_RPBE": [0.0, 0.0, 0.0]}}}, "in_rev-vdW-DF2": {"apart": {"HCOOH*": "O to 2 W; C to 1 W; O to 1 W", "H*": "H to 3 W", "HCOO*": "O to 2 W (×2); C to 2 W"}, "along_the_path": {"before": {"eV_against_the_top_on_the_structures_mesh": -0.45, "parting_O4–H5_Å": 0.98, "bonded": "O to 2 W; C to 3 W; O to 1 W"}, "top": {"eV_against_the_top_on_the_structures_mesh": 0.0, "parting_O4–H5_Å": 1.26, "bonded": "O to 2 W; C to 2 W; O to 1 W; H to 1 W"}, "after": {"eV_against_the_top_on_the_structures_mesh": -1.62, "parting_O4–H5_Å": 2.91, "bonded": "O to 2 W; C to 3 W; O to 1 W; H to 3 W"}}, "at_the_top": {"bonds_to_the_slab_Å": {"O1–W(s)": [2.09, 2.23], "C2–W(s)": [2.31, 2.68], "O4–W(s)": [2.17], "H5–W(s)": [2.06]}, "own_bonds_Å": {"O1–C2": 1.42, "C2–H3": 1.1, "C2–O4": 1.39, "O4–H5": 1.26}, "bader_charge_e": -1.21, "bader_charges_e": {"O1": -1.07, "C2": 0.62, "H3": 0.09, "O4": -0.99, "H5": 0.15}, "work_function_eV": {"clean": 5.02, "with_it": 4.91}, "d_band_centre_of_the_bonded_atoms_when_clean_eV": 0.0, "largest_move_of_a_slab_atom_Å": 0.16, "wavenumbers_cm-1": "1333i 144 176 246 332 370 449 608 802 861 978 1086 1184 1239 2971", "structure_Å": "O1 0.00 0.00 1.66; C2 0.31 -1.37 1.87; H3 1.07 -1.51 2.65; O4 -0.84 -2.09 2.19; H5 -1.79 -1.59 1.52; W(s) 1.26 0.32 0.02; W(s) -1.53 0.30 0.07; W(s) -0.63 -2.47 0.07"}}, "notes": ["No barrier was sought between the gas and its adsorbed state."], "run_times": ["a search for a fragment's poses with the learned potential PET-MAD (69 atoms): 514 s on 16 vCPUs (Intel Xeon).", "a search for a step's saddles with the learned potential PET-MAD (69 atoms): 1,157 s on 16 vCPUs (Intel Xeon).", "rev-vdW-DF2 search for a saddle and its ends in our DFT code, with the learned potential PET-MAD choosing the steps, 2 runs (69 atoms): 1,213 to 5,975 s each on 16 vCPUs (Intel Xeon).", "rev-vdW-DF2 relaxation of a slab in our DFT code (64 atoms): 78 s on 16 vCPUs (Intel Xeon).", "rev-vdW-DF2 single point on a slab in our DFT code, with a search for lower electronic states, 3 runs (64 to 69 atoms): 122 to 322 s each on 16 vCPUs (AMD EPYC, Intel Xeon).", "r²SCAN+rVV10 single point on a slab in our DFT code, with a search for lower electronic states, 2 runs (64 to 69 atoms): 151 to 240 s each on 16 vCPUs (AMD EPYC).", "optB88-vdW single point on a slab in our DFT code, with a search for lower electronic states, 2 runs (64 to 69 atoms): 45 to 175 s each on 16 vCPUs (AMD EPYC, Intel Xeon).", "RPBE single point on a slab in our DFT code, with a search for lower electronic states, 2 runs (64 to 69 atoms): 29 to 37 s each on 16 vCPUs (AMD EPYC).", "searches for saddles and their ends with a learned potential, and not DFT (69 atoms): 11 s on one shared H100.", "rev-vdW-DF2 force constants of an adsorbate by finite differences in our DFT code (69 atoms): 1,151 s on 16 vCPUs (Intel Xeon)."]}